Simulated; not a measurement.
{"series": "Knocking Zr, kicked with any ligands of its own, off bare monoclinic ZrO₂(-111), along the normal, after a modification (4 in the cell, or 3.0 per nm²)", "what_changes": "the modifier, and with it the site", "about": "These values are gathered from the members' own records, and the series may have further members that aren't given here. A pair of members is compared in the methods that have both. The methods disagree on it if two put it in opposite orders, each by more than any stated margin, and it's otherwise too close to tell if one is within that margin. Signs are counted likewise. A percentage is null where the mean size is within the margin. Agreement between methods doesn't show that they're right.", "quantities": [{"quantity": "the least kick that takes it off, in eV", "methods_and_checks": ["Molecular dynamics in r²SCAN in VASP, on few k-points, with each threshold found to within 3%. Where surfaces are compared, each has one site, chosen for its few bonds to the host, and beside a foreign atom if any is. It needn't be the easiest site. A group's atoms all get the same velocity, and the threshold for a recoil of just one of them could be quite different. A sample was searched again in other functionals. Three thresholds in r²SCAN were checked against electron-beam damage. A threshold's largest part is the energy to free an atom, which was checked by 24 elements' cohesive energies, without zero-point or spin–orbit terms. In r²SCAN those are a mean of 0.36 eV (6%) off, and the differences between elements 0.51 eV (25%), of which 94% have the right sign. The three thresholds meet the marks that were set beforehand, and those differences miss theirs, of 20%. Neither check has a surface of this sort, so it's unchecked."], "members": [{"member": "O replaced by 2 Cl: Zr from atom 98, with 6 bonds to Cl and O", "note": "ZrCl₂O leaves. It probably has to squeeze past another atom. Its own record lists doubts.", "r²SCAN": 20.2}, {"member": "O replaced by 2 F: Zr from atom 96, with 7 bonds to F and O", "note": "ZrF₂O leaves. After a weaker kick it comes back while moving fast sideways, and might then bounce off. Its own record lists doubts.", "r²SCAN": 19.6}]}, {"quantity": "the frozen removal energy, in eV", "methods_and_checks": ["In VASP, on few k-points. The energy to take the kicked atoms far away with every atom frozen, theirs and the slab's, as single points on the r²SCAN structure. The slab and the free atoms are each neutral, and each the lowest that a few starting spins led to. The other methods start from r²SCAN's electronic states, and only rVV10 has long-range dispersion. Nothing relaxes, so it's more than a desorption energy. It can't be measured."], "members": [{"member": "O replaced by 2 Cl: Zr from atom 98, with 6 bonds to Cl and O", "note": "Its own record lists doubts.", "r²SCAN": 22.32, "r²SCAN+rVV10": 22.66, "PBEsol": 22.67, "RPBE": 20.45, "HSE06": 22.88}, {"member": "O replaced by 2 F: Zr from atom 96, with 7 bonds to F and O", "note": "Its own record lists doubts.", "r²SCAN": 25.02, "r²SCAN+rVV10": 25.35, "PBEsol": 25.31, "RPBE": 22.92, "HSE06": 25.46}], "agreement": {"margin": 0.1, "all methods": {"on_each_member's_sign": {"agree": 2, "disagree": 0}, "on_each_pair's_order": {"agree": 1, "disagree": 0}}, "r²SCAN+rVV10 against r²SCAN": {"on_each_member's_sign": {"agree": 2, "disagree": 0}, "on_each_pair's_order": {"agree": 1, "disagree": 0}, "mean_difference": 0.335, "mean_absolute_difference_as_percent_of_the_mean_size": 1.4, "mean_absolute_difference_in_changes_between_members_as_percent_of_their_mean_size": 0.4}, "PBEsol against r²SCAN": {"on_each_member's_sign": {"agree": 2, "disagree": 0}, "on_each_pair's_order": {"agree": 1, "disagree": 0}, "mean_difference": 0.32, "mean_absolute_difference_as_percent_of_the_mean_size": 1.4, "mean_absolute_difference_in_changes_between_members_as_percent_of_their_mean_size": 2.2}, "RPBE against r²SCAN": {"on_each_member's_sign": {"agree": 2, "disagree": 0}, "on_each_pair's_order": {"agree": 1, "disagree": 0}, "mean_difference": -1.98, "mean_absolute_difference_as_percent_of_the_mean_size": 8.4, "mean_absolute_difference_in_changes_between_members_as_percent_of_their_mean_size": 8.5}, "HSE06 against r²SCAN": {"on_each_member's_sign": {"agree": 2, "disagree": 0}, "on_each_pair's_order": {"agree": 1, "disagree": 0}, "mean_difference": 0.5, "mean_absolute_difference_as_percent_of_the_mean_size": 2.1, "mean_absolute_difference_in_changes_between_members_as_percent_of_their_mean_size": 4.4}}}]}